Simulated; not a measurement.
{"formula": "CePu2O4", "space_group": "Fd-3m", "property": "band gap", "method": {"name": "HSE06, without phonons or spin–orbit coupling", "program": "dft", "known_error": "In our tests HSE06 left no gap in two magnets that are measured to have one of about 1 eV or more."}, "notes": ["The calculation keeps the crystal's symmetry, so it could miss a gap that needs orbitals or charges to order, or atoms to pair.", "The remaining notes are on the crystal's structure and ground state.", "A partly filled 5f shell has several states in r²SCAN, and a calculation can end in one that is up to 0.1 eV per atom above the lowest, with another gap and another ranking of the magnetic orders.", "r²SCAN+U can choose the wrong magnetic order, or give one to a crystal that really has none."], "caution": "Some of these results are doubtful; see the notes after them.", "values": {"band_gap_eV": 0.0, "sizes_of_the_largest_moments_within_atomic_spheres_μB": {"Pu": 4.52, "Ce": 1.06}}, "structure": {"origin_choice": 2, "cell": {"a": 9.989}, "sites": [["Ce", "8a", 0.125, 0.125, 0.125], ["Pu", "16d", 0.5, 0.5, 0.5], ["O", "32e", 0.2608, 0.2608, 0.2608]], "relaxed_in": "r²SCAN+U (U = 1 eV on Ce)", "starting_structure": "a calculated one from the Open Quantum Materials Database"}, "ground_state": {"method": "r²SCAN+U", "program": "dft", "energy_above_hull_meV_per_atom": 139, "band_gap_eV": 0.0, "band_gap_with_spin_orbit_eV": 0.0, "magnetic_order": "ferromagnetic"}, "notes_on_the_results": {"notes": ["Neither spin has a gap at the Fermi level in HSE06.", "HSE06's state is the lower of two that were found with the d or f orbitals filled differently, by 47 meV per atom.", "The remaining notes are on the crystal's structure and ground state.", "The ground state's moments on plutonium are the spins alone, without the orbital moments that spin–orbit coupling brings. The real moments on plutonium, and their order, may be quite different, or they may vanish.", "An order of the f orbitals strains the crystal by up to 0.2% and shifts atoms by up to 0.03 Å, which is averaged out in the structure that is given.", "r²SCAN puts the filled 5f levels of plutonium too high and the empty ones too low, which can close a gap, and then makes its magnetic order unreliable. Such salts are usually insulators, so the real crystal may well have a gap."]}, "run_times": {"this_property": ["HSE06 single point with band energies, 2 runs (14 atoms, 4×4×4 k-mesh, bands at 4 k-points, spin-polarised): 14 to 20 min each on 16 vCPUs (Intel Xeon).", "PBEsol+U single point, 3 runs (14 atoms, 2×2×2 k-mesh, spin-polarised): 25 to 36 s each on 4 vCPUs (Intel Xeon), summing to 94 s.", "PBEsol+U search for the lowest filling of the orbitals (14 atoms, 2×2×2 k-mesh, spin-polarised, light settings): 3.6 min on 4 vCPUs (Intel Xeon).", "HSE06 single point with band energies, with its SCF unconverged, 4 runs (14 atoms, 4×4×4 k-mesh, bands at 4 k-points, spin-polarised): 3.9 to 9.2 min each on 16 vCPUs (Intel Xeon), summing to 26 min.", "Together these used 16 vCPU-hours."]}}